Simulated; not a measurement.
{"formula": "C15H15F3O", "space_group": "P2_1", "property": "relaxed structure and formation energy", "method": {"name": "r²SCAN+rVV10", "program": "dft", "known_error": "On molecular and organic crystals with hydrogen in our tests, none with a Hubbard U, it put 14 formation energies 0.1 eV per atom below their measured enthalpies, and made volumes 5% too small, on average. Its competing phases and elements may have used any of our builds. Put on one zero, their energies agreed within 0.13 meV per atom in nine of ten, but about one magnetic run in fifty ended in another state."}, "notes": ["The hull is built from a list of measured and predicted phases of these elements, in the same method. Most of those were relaxed by a learned potential and then loosely by DFT, which in a few left the potential's cell as it was.", "The formation energy leaves out zero-point energy, which matters with so much hydrogen.", "The cohesive energy is relative to free atoms, and not to free molecules.", "An organic compound can lie far above the hull and still keep, since its bonds change only over high barriers.", "The groups are judged by their atoms' distances, and leave out bonds to metals.", "A label such as C1 counts that element's sites, in the structure's order.", "The formation energy is relative to graphite, H₂ molecules, O₂ molecules and F₂ molecules.", "Our list of phases has no other structure of this formula, so none was compared.", "In a crystal of molecules, the gap in r²SCAN+rVV10 was typically 35 to 45% narrower than by G₀W₀ in our tests."], "values": {"formation_energy_eV_per_atom": -0.263, "energy_above_hull_meV_per_atom": 232, "cohesive_energy_eV_per_atom": 4.86, "band_gap_eV": 3.81, "gap_is_direct": true, "least_direct_gap_eV": 3.81, "density_g_per_cm3": 1.43, "volume_Å3_per_atom": 9.17, "magnetic_order": "none", "covalent_groups_of_non_metals_per_formula_unit": {"C15H15F3O": 1}, "dimensions_of_bonding": 0, "is_polar": true, "nearest_neighbours_Å": {"C–H": 1.07, "C–C": 1.21, "C–F": 1.35, "C–O": 1.37}, "neighbours": {"C1": "1 O at 1.37 Å and 2 C at 1.38 and 1.39 Å", "C2, C4 and C7": "1 H at 1.08 Å and 2 C at 1.38 to 1.40 Å (C–C–C 117 to 123°)", "C3 and C5": "3 C at 1.38 to 1.51 Å", "C6": "1 H at 1.10 Å, 1 O at 1.46 Å and 2 C at 1.51 and 1.55 Å", "C8": "1 H at 1.09 Å and 3 C (2 at 1.51 and 1 at 1.55 Å)", "C9": "3 H at 1.09 Å and 1 C at 1.50 Å", "C10, C11 and C13": "2 H at 1.09 to 1.10 Å (107° apart) and 2 C at 1.45 to 1.54 Å (C–C–C 111 to 113°)", "C12": "3 F at 1.35 Å and 1 C at 1.51 Å", "C14": "2 C at 1.21 and 1.45 Å (177° apart)", "C15": "1 H at 1.07 Å and 1 C at 1.21 Å", "H1, H2, H3, H4, H5, H6, H7, H8, H9, H10, H11, H12, H13, H14 and H15": "1 C at 1.07 to 1.10 Å", "O": "2 C at 1.37 and 1.46 Å (107° apart)", "F1, F2 and F3": "1 C at 1.35 Å"}, "lowest_mixture_of_other_formulas": [{"formula": "CH4", "space_group": "I-43m", "share_of_atoms": 0.368, "formation_energy_eV_per_atom": -0.258, "structure_is_from": "the Materials Project"}, {"formula": "C", "share_of_atoms": 0.368}, {"formula": "(H3O)(HF)3F", "space_group": "P-1", "share_of_atoms": 0.162, "formation_energy_eV_per_atom": -1.541, "structure_is_from": "the Materials Project"}, {"formula": "(H3O)(HF)F", "space_group": "P2_1/c", "share_of_atoms": 0.103, "formation_energy_eV_per_atom": -1.46, "structure_is_from": "the Materials Project"}], "energy_above_that_mixture_meV_per_atom": 232}, "structure": {"cell": {"a": 10.395, "b": 5.326, "c": 12.248, "beta": 113.19}, "sites": [["C", "2a", 0.0057, -0.0013, 0.2225], ["C", "2a", 0.0059, 0.3414, 0.3508], ["C", "2a", 0.0503, 0.7235, 0.7586], ["C", "2a", 0.1191, 0.8868, 0.3107], ["C", "2a", 0.1223, 0.2356, 0.442], ["C", "2a", 0.1486, 0.6103, 0.9617], ["C", "2a", 0.176, 0.0096, 0.4201], ["C", "2a", 0.1714, 0.7926, 0.8718], ["C", "2a", 0.1891, 0.3648, 0.5598], ["C", "2a", 0.2376, 0.3115, 0.1361], ["C", "2a", 0.2753, 0.5, 0.06], ["C", "2a", 0.3099, 0.765, 0.8591], ["C", "2a", 0.3677, 0.2293, 0.2441], ["C", "2a", 0.4245, 0.4328, 0.3282], ["C", "2a", 0.4665, 0.6063, 0.3963], ["H", "2a", 0.0386, 1.0152, 0.6339], ["H", "2a", 0.0835, 0.709, 0], ["H", "2a", 0.1116, 0.4164, 0.5956], ["H", "2a", 0.1639, 0.7132, 0.2959], ["H", "2a", 0.1669, 0.9881, 0.8974], ["H", "2a", 0.1607, 0.3911, 0.167], ["H", "2a", 0.1891, 0.1448, 0.0839], ["H", "2a", 0.24, 0.5396, 0.5517], ["H", "2a", 0.2668, 0.929, 0.4903], ["H", "2a", 0.2683, 0.2466, 0.6243], ["H", "2a", 0.3349, 0.6546, 0.1162], ["H", "2a", 0.3438, 0.4098, 0.0234], ["H", "2a", 0.3407, 0.0727, 0.2888], ["H", "2a", 0.4481, 0.1597, 0.2147], ["H", "2a", 0.5056, 0.7559, 0.4589], ["O", "2a", 0.0617, 0.4065, 0.8899], ["F", "2a", 0.3153, 0.9138, 0.772], ["F", "2a", 0.3343, 0.5287, 0.8327], ["F", "2a", 0.4187, 0.8322, 0.9594]], "relaxed_in": "r²SCAN+rVV10", "before_relaxation": {"source": "a measured one from the Crystallography Open Database", "space_group": "P2_1", "cell": {"a": 10.697, "b": 5.596, "c": 12.344, "beta": 113.17}, "sites": [["C", "2a", 0.0004, 0, 0.2204], ["C", "2a", 0.0073, 0.3317, 0.345], ["C", "2a", 0.0504, 0.7162, 0.7621], ["C", "2a", 0.1092, 0.8936, 0.3082], ["C", "2a", 0.1184, 0.2312, 0.4356], ["C", "2a", 0.1499, 0.6021, 0.9626], ["C", "2a", 0.1658, 0.0124, 0.4145], ["C", "2a", 0.1683, 0.7827, 0.875], ["C", "2a", 0.185, 0.3582, 0.5515], ["C", "2a", 0.2389, 0.3182, 0.1356], ["C", "2a", 0.2729, 0.4962, 0.0589], ["C", "2a", 0.301, 0.7717, 0.8604], ["C", "2a", 0.3638, 0.2424, 0.2428], ["C", "2a", 0.4177, 0.4358, 0.3268], ["C", "2a", 0.4579, 0.5929, 0.3929], ["H", "2a", 0.0281, 0.9768, 0.6435], ["H", "2a", 0.0956, 0.6809, 0.0003], ["H", "2a", 0.1171, 0.4041, 0.5801], ["H", "2a", 0.1433, 0.7474, 0.2964], ["H", "2a", 0.1546, 0.9452, 0.8979], ["H", "2a", 0.1728, 0.3887, 0.1618], ["H", "2a", 0.1978, 0.1779, 0.089], ["H", "2a", 0.2309, 0.4981, 0.5409], ["H", "2a", 0.2393, 0.9427, 0.4749], ["H", "2a", 0.2496, 0.2535, 0.6074], ["H", "2a", 0.3266, 0.6245, 0.1083], ["H", "2a", 0.3284, 0.4175, 0.0235], ["H", "2a", 0.3397, 0.1097, 0.2814], ["H", "2a", 0.4337, 0.1877, 0.2171], ["H", "2a", 0.4901, 0.7187, 0.4458], ["O", "2a", 0.0681, 0.4068, 0.8907], ["F", "2a", 0.3012, 0.9193, 0.775], ["F", "2a", 0.3296, 0.555, 0.8317], ["F", "2a", 0.4057, 0.8361, 0.958]]}}, "measured": ["Measured at an unlisted temperature: a = 10.697 Å, b = 5.596 Å, c = 12.344 Å and β = 113.17° (Zhang et al., ACS Catalysis, 2021; COD 4519168). The relaxed volume is 8.2% smaller. In the measured cell, the relaxed fractional coordinates put every atom but H within 0.18 Å of its measured place, and every H within 0.30 Å. A measured place of H is often rough, above all where it was found with X-rays, which hardly see H and put it too near the atom that it is bonded to. One C atom's nearest C in the measured crystal lies at 1.16 Å, and in the relaxed one those two lie 1.21 Å apart. Either the calculation or the measurement may be at fault, since published coordinates are often much less sure than the cell."], "notes_on_the_results": {"notes": ["DFT reaches this structure both by itself and after a learned potential has taken the relaxation's first steps. No distortion of lower symmetry was looked for, except any that an order of spins or orbitals brings, so the crystal may be unstable against one.", "Its volume ends 8% smaller than in the measured structure from which it began. The calculation leaves out thermal and zero-point expansion.", "The strongest bonds, judged by their lengths, form separate C₁₅H₁₅OF₃ groups, and the shortest contact between those is H–H at 2.26 Å. Between atoms other than H it is F–F at 3.00 Å.", "No moments survive from a start with parallel spins.", "The band gap is direct, at a point near k = (0.46, 0.46, −0.44). The valence bands are as high at the zone-boundary point k = (0.5, 0, −0.5), to within 0.01 eV. The conduction bands are as low at a point near k = (0.29, 0.46, −0.28), to within 0.01 eV. Here k is in the reciprocal axes of the conventional cell."]}, "run_times": {"relaxation_and_ground_state": ["The learned potential PET-MAD, first guess at the structure, which DFT may not use (68 atoms): 77 s on 4 vCPUs (AMD EPYC).", "r²SCAN+rVV10 single point, 2 runs (68 atoms, 12 k-points, spin-polarised): 24 to 27 s each on 16 vCPUs (Intel Xeon).", "r²SCAN+rVV10 relaxation, 4 runs (68 atoms): from 9 s (18 k-points, 2 steps) to 52 s (12 k-points, 14 steps) on 16 vCPUs, summing to 2.0 min.", "r²SCAN+rVV10 single point with band energies, 3 runs (68 atoms, 18 k-points): from 52 s (bands at 58 k-points) to 58 s (bands at 57 k-points) on 16 vCPUs (Intel Xeon), summing to 2.7 min.", "Together these used 95 vCPU-minutes."]}}